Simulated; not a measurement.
{"formula": "Mn(SCN)2·4H2O", "space_group": "P2_1/c", "property": "band gap", "method": {"name": "HSE06, without phonons or spin–orbit coupling", "program": "dft"}, "notes": ["Excitations within a partly filled d shell can absorb light far below this gap.", "Coordinates of k are in the reciprocal axes of the conventional cell.", "The remaining notes are on the crystal's structure and ground state.", "r²SCAN+rVV10 can choose the wrong magnetic order, or give one to a crystal that really has none."], "caution": "The crystal's structure or ground state is in some doubt; see the notes after the results.", "structure": {"cell": {"a": 7.603, "b": 9.267, "c": 6.978, "beta": 110.91}, "sites": [["N", "4e", 0.1919, 0.1691, 0.1124], ["H", "4e", 0.1283, 0.693, 0.8346], ["H", "4e", 0.2031, 0.5383, 0.907], ["H", "4e", 0.2536, 0.564, 0.3152], ["H", "4e", 0.3338, 0.6306, 0.5311], ["Mn", "2a", 0, 0, 0], ["C", "4e", 0.2879, 0.2284, 0.6435], ["O", "4e", 0.0982, 0.5906, 0.809], ["O", "4e", 0.2176, 0.6251, 0.4099], ["S", "4e", 0.4226, 0.0863, 0.6807]], "relaxed_in": "r²SCAN+rVV10", "starting_structure": "a measured one from the Crystallography Open Database"}, "values": {"band_gap_eV": 4.99, "gap_type": "indirect", "valence_top_at": "zone-boundary point k = (0, 0.5, 0.5)", "conduction_bottom_at": "Γ", "least_direct_gap_eV": 5.09, "least_direct_gap_at": "zone-boundary point k = (0, 0.5, 0)"}, "ground_state": {"method": "r²SCAN+rVV10", "program": "dft", "energy_above_hull_meV_per_atom": 144, "band_gap_eV": 3.05, "magnetic_order": "antiferromagnetic", "kind_of_order_is_decided_in_this_method": false}, "notes_on_the_results": {"notes": ["The remaining notes are on the crystal's structure and ground state.", "Its volume ends 7% smaller and its cell's c ends 6% shorter than in the measured structure from which it began. The calculation leaves out thermal and zero-point expansion.", "The magnetic order is undecided, since the lowest states are too close to rank with confidence.", "The gap depends on the order: in r²SCAN+rVV10 and on the same k-points, another state, with a net moment of 5.0 μB per formula unit, has a gap that is 0.08 eV narrower."], "on_the_method": {"known_error": "We have no test on such salts of divalent manganese, and in our tests on ten ionic halides without moments, to which it gave 4 to 6 eV, HSE06 was 1.1 to 2.6 eV narrower than the measured band gap."}}, "run_times": {"this_property": ["HSE06 single point with band energies (38 atoms, 12 k-points, bands at 8 k-points, spin-polarised): 27 s on 16 vCPUs (AMD EPYC)."]}}